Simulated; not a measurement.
{"formula": "Fe5Rh4Pd", "space_group": "P4/mmm", "property": "relaxed structure and formation energy", "method": {"name": "r²SCAN", "program": "dft", "known_error": "On magnetic metals in our tests, it missed measured formation enthalpies by 0.08 eV per atom and volumes by 2% on average. Its competing phases and elements may have used any of our builds. Put on one zero, their energies agreed within 0.13 meV per atom in nine of ten, but about one magnetic run in fifty ended in another state."}, "notes": ["A learned potential took the relaxation's first steps, and DFT finished it. No distortion of lower symmetry was looked for, except any that an order of spins or orbitals brings, so the crystal may be unstable against one.", "The hull is built from a list of measured and predicted phases of these elements, in the same method. Most of those were relaxed by a learned potential and then loosely by DFT, which in a few left the potential's cell as it was.", "In our tests the cohesive energies of 22 transition metals missed by 0.4 eV per atom on average, and a compound carries its elements' errors in proportion.", "The states at the Fermi level are averaged over about 0.1 eV.", "A label such as Fe1 counts that element's sites, in the structure's order.", "The formation energy is relative to ferromagnetic bcc Fe, fcc Rh and fcc Pd (ferromagnetic in r²SCAN, unlike the real metal; the moments lower that metal by about 10 meV per Pd atom).", "Our list of phases has no other structure of this formula, so none was compared.", "r²SCAN puts the magnetic metals Cr, Fe and Co too low in energy beside many of their compounds, so one that has been made can seem unstable, most of all where that element is among its competing phases. In our tests, the formation energies of CoSb, Co₂P, Zr₂Co, HfCo₂, FeGe, FeSi and Cr₃Si lay about 0.1 to 0.2 eV per atom above measured ones, but those of Pt's alloys with Cr or Fe (CrPt₃, FePt, FePt₃ and Fe₃Pt) lay about as far below.", "The calculation leaves out spin–orbit coupling, which is strong on Rh, and can change or remove the moments, and with them the order and any gap.", "r²SCAN can give a metal moments that are too large, or that the real one lacks, and can choose the wrong order."], "caution": "Some of these results are doubtful; see the notes after them.", "structure": {"cell": {"a": 3.002, "c": 14.984}, "sites": [["Fe", "1a", 0, 0, 0], ["Fe", "2g", 0, 0, 0.1988], ["Fe", "2g", 0, 0, 0.3968], ["Rh", "2h", 0.5, 0.5, 0.0996], ["Rh", "2h", 0.5, 0.5, 0.299], ["Pd", "1d", 0.5, 0.5, 0.5]], "relaxed_in": "r²SCAN", "before_relaxation": {"source": "a calculated one from the Alexandria database", "space_group": "P4/mmm", "cell": {"a": 2.717, "c": 18.116}, "sites": [["Fe", "1a", 0, 0, 0], ["Fe", "2g", 0, 0, 0.1981], ["Fe", "2g", 0, 0, 0.3963], ["Rh", "2h", 0.5, 0.5, 0.0989], ["Rh", "2h", 0.5, 0.5, 0.2964], ["Pd", "1d", 0.5, 0.5, 0.5]]}}, "values": {"formation_energy_eV_per_atom": -0.186, "energy_above_hull_meV_per_atom": 34, "cohesive_energy_eV_per_atom": 5.1, "band_gap_eV": 0.0, "states_at_fermi_level_per_eV_per_atom": 0.9, "unenhanced_sommerfeld_coefficient_mJ_per_K2_per_mol_of_atoms": 2.12, "density_g_per_cm3": 9.8, "volume_Å3_per_atom": 13.5, "magnetic_order": "ferromagnetic", "kind_of_order_is_decided_in_this_method": false, "net_moment_μB_per_formula_unit": 21.14, "dimensions_of_bonding": 3, "is_polar": false, "nearest_neighbours_Å": {"Fe–Rh": 2.58, "Fe–Pd": 2.63}, "neighbours": {"Fe1": "8 Rh at 2.59 Å and 6 Fe (2 at 2.98 and 4 at 3.00 Å)", "Fe2": "8 Rh (4 at 2.59 and 4 at 2.60 Å) and 6 Fe (1 at 2.97, 1 at 2.98 and 4 at 3.00 Å)", "Fe3": "4 Rh at 2.58 Å, 4 Pd at 2.63 Å and 5 Fe (1 at 2.97 and 4 at 3.00 Å)", "Rh1": "8 Fe at 2.59 Å and 6 Rh (1 at 2.98, 1 at 2.99 and 4 at 3.00 Å)", "Rh2": "8 Fe (4 at 2.58 and 4 at 2.60 Å), 5 Rh (1 at 2.99 and 4 at 3.00 Å) and 1 Pd at 3.01 Å", "Pd": "8 Fe at 2.63 Å, 4 Pd at 3.00 Å and 2 Rh at 3.01 Å"}, "lowest_mixture_of_other_formulas": [{"formula": "FeRh", "space_group": "Pm-3m", "share_of_atoms": 0.45, "formation_energy_eV_per_atom": -0.235, "structure_is_from": "the Materials Project"}, {"formula": "Fe9Rh7", "space_group": "Pm-3m", "share_of_atoms": 0.4, "formation_energy_eV_per_atom": -0.226, "structure_is_by_analogy": true}, {"formula": "FePd2", "space_group": "I4/mmm", "share_of_atoms": 0.15, "formation_energy_eV_per_atom": -0.161, "structure_is_from": "Alexandria"}], "energy_above_that_mixture_meV_per_atom": 34}, "notes_on_the_results": {"notes": ["The crystal's relaxation moved far from the starting structure.", "The magnetic order is undecided, since the lowest states are too close to rank with confidence."]}, "run_times": {"relaxation_and_ground_state": ["The learned potential PET-OMat, first guess at the structure, which DFT may not use (10 atoms): 8 s on 4 vCPUs (AMD EPYC).", "r²SCAN single point, 20 runs: from 14 s (10 atoms, 72 k-points, spin-polarised) to 36 s (20 atoms, 128 k-points, spin-polarised, light settings) on 4 vCPUs (Intel Xeon), summing to 9.1 min.", "r²SCAN single point, 26 runs (spin-polarised): from 7 s (20 atoms, 144 k-points, light settings) to 70 s (40 atoms, 108 k-points, light settings) on 16 vCPUs, summing to 8.4 min.", "r²SCAN relaxation, 8 runs (spin-polarised): from 10 s (10 atoms, 288 k-points, 5 steps) to 66 s (20 atoms, 144 k-points, 7 steps) on 16 vCPUs, summing to 4.8 min.", "r²SCAN single point with band energies (10 atoms, 676 k-points, bands at 169 k-points, spin-polarised): 25 s on 16 vCPUs (AMD EPYC).", "Together these used 4.2 vCPU-hours."]}}